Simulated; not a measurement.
{"formula": "CoAl", "space_group": "Pm-3m", "property": "the elastic constants, and the bulk, shear and Young's moduli", "method": {"name": "small strains, starting from the crystal as relaxed in vdW-DF3-opt2", "program": "VASP 6.6.1", "run_in": "vdW-DF3-opt2", "as_run": ["VASP strained the relaxed crystal, in vdW-DF3-opt2."], "in_general": "The cell is strained slightly along each independent direction, its atoms are relaxed, and the elastic constants are read from the stresses, in the ground state's own method and magnetic order. The moduli are Hill's means for a dense polycrystal at 0 K. They say how a perfect crystal gives at first, and nothing of when it yields or breaks. Our DFT code, VASP or ABINIT gives the forces and stresses, and our own scripts fit the constants to them. Outside our DFT code they also relax the atoms, and they correct VASP's stress for its cutoff."}, "notes": ["VASP strained the relaxed crystal, in vdW-DF3-opt2."], "structure": {"cell": {"a": 2.834}, "sites": [["Co", "1a", 0, 0, 0], ["Al", "1b", 0.5, 0.5, 0.5]], "relaxed_in": "vdW-DF3-opt2", "starting_structure": "a calculated one from the Open Quantum Materials Database"}, "values": {"bulk_modulus_in_GPa": 188, "shear_modulus_in_GPa": 122, "Young's_modulus_in_GPa": 301}, "notes_on_the_results": {"notes": ["Elastic constants in GPa (atoms relaxed under strains of about 2%): C₁₁ = 314, C₁₂ = 125, C₄₄ = 144.", "A polycrystal, by Hill's mean: bulk modulus 188 GPa, shear modulus 122 GPa, Young's modulus 301 GPa, Poisson's ratio 0.23."]}, "run_times": {"this_calculation": ["The learned potential PET-OMat, finite-difference Hessian to precondition DFT's relaxation, 2 runs (2 atoms): 1 s each on 4 vCPUs (AMD EPYC).", "VASP, vdW-DF3-opt2 relaxation in a fixed cell for the elastic constants, 2 runs (2 atoms, 29×29×29 k-mesh, 1 step): 1.9 to 2.7 min each on 16 vCPUs (AMD EPYC).", "Together these used 73 vCPU-minutes."]}}